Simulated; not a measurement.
{"formula": "U2ScB6C3", "space_group": "P6/mmm", "property": "electric field gradients and quadrupole couplings", "method": {"name": "r²SCAN", "program": "dft", "known_error": "In our tests on 74 crystals, none a known magnet or with a U, 83 quadrupole couplings lay typically 10% from the measured ones, but small ones can be far off, and in four salts with nearly degenerate d orbitals Fe's Mössbauer splittings were mostly 1.6 to 3 times too large."}, "notes": ["The gradients are for atoms at rest. Vzz is the tensor's principal value of largest size. A coupling is the size of eQVzz/h, for the isotope's tabulated quadrupole moment Q (Stone, IAEA, INDC(NDS)-0833, 2021).", "Spin–orbit coupling is left out, which can move the gradients at and beside U. In our tests it moved some heavy elements' by next to nothing, and Bi's in Bi₂Se₃ by over half.", "The remaining notes are on the crystal's structure and ground state.", "A partly filled 5f shell has several states in r²SCAN, and a calculation can end in one that is up to 0.1 eV per atom above the lowest, with another gap and another ranking of the magnetic orders. In our tests, r²SCAN's volumes for metals with moments on uranium ran from 4% too small to 7% too large. In our tests against measurement, r²SCAN bound uranium's carbides too weakly, by 0.05 to 0.3 eV per atom, and most where they have least carbon.", "DFT can miss strong correlation in the 5f bands of uranium, so the real states at the Fermi level may be quite different.", "r²SCAN can give a metal moments that are too large, or that the real one lacks, and can choose the wrong order."], "caution": "Some of these results are doubtful; see the notes after them.", "values": {"sites": {"U": {"Vzz_1e21_V_per_m2": null}, "Sc": {"Vzz_1e21_V_per_m2": 0.32, "asymmetry": 0.8, "isotope": "45Sc", "quadrupole_coupling_size_MHz": 1.7, "highest_NQR_line_MHz": 0.339}, "B": {"Vzz_1e21_V_per_m2": 1.03, "asymmetry": 0.76, "Vzz_axis": "along c", "isotope": "11B", "quadrupole_coupling_size_MHz": 1.01, "highest_NQR_line_MHz": 0.551}, "C": {"Vzz_1e21_V_per_m2": -2.23, "asymmetry": 0.78}}}, "structure": {"cell": {"a": 6.527, "c": 3.431}, "sites": [["U", "2c", "1/3", "2/3", 0], ["Sc", "1a", 0, 0, 0], ["B", "6k", 0.2721, 0, 0.5], ["C", "3g", 0.5, 0, 0.5]], "relaxed_in": "r²SCAN", "starting_structure": "a calculated one from the Open Quantum Materials Database"}, "ground_state": {"method": "r²SCAN", "program": "dft", "energy_above_hull_meV_per_atom": 0, "magnetic_order": "antiferromagnetic"}, "notes_on_the_results": {"notes": ["In 10²¹ V/m², Vzz comes out as −8.33 (asymmetry 0.35) at U. That isn't given as a value, since the f shell may be partly filled, and this calculation can't be relied on for which of its orbitals are filled.", "By Löwdin's projections, B's p orbital along the axis of Vzz holds 0.81 electrons, and the two across it 0.85 each on average. These counts move charge from anions to cations, so they compare only between sites with like neighbours, and to about 0.03 electron. In our tests an imbalance of under 0.2 electron followed the gradient poorly.", "At Sc and C, a coarser mesh of k-points may change the gradient by up to a quarter, or by 0.04 × 10²¹ V/m² where it is small.", "The gradients are those of the magnetic state, whose order, uneven filling of the orbitals or slight distortion can give a site a gradient or an asymmetry that the structure's symmetry forbids. Where it makes a site's atoms differ, the largest is given. Vzz runs from −2.23 to −2.11 at C. An NQR line leaves out the hyperfine field of that order, which would split it.", "The remaining notes are on the crystal's structure and ground state.", "The ground state's moments on uranium are the spins alone, without the orbital moments that spin–orbit coupling brings. The real moments on uranium, and their order, may be quite different, and in many such metals they vanish."]}, "run_times": {"this_property": ["r²SCAN single point with electric field gradients, 2 runs (24 atoms, spin-polarised): 48 s (360 k-points) and 85 s (728 k-points) on 16 vCPUs (AMD EPYC).", "r²SCAN single point (24 atoms, 360 k-points, spin-polarised): 44 s on 16 vCPUs (AMD EPYC).", "Together these used 47 vCPU-minutes."]}}